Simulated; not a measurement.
{"formula": "Y2Au3Al5", "space_group": "Cmc2_1", "property": "relaxed structure and formation energy", "method": {"name": "r²SCAN", "program": "our DFT code", "known_error": "On alloys and other crystals with few anions or none in our tests, it missed measured formation enthalpies by 0.05 eV per atom and volumes by 1.5% on average. Its competing phases and elements may have used any of our builds. Put on one zero, their energies agreed within 0.13 meV per atom in nine of ten, but about one magnetic run in fifty ended in another state."}, "notes": ["A learned potential took the relaxation's first steps, and DFT finished it. No distortion of lower symmetry was looked for, except any that an order of spins or orbitals brings, so the crystal may be unstable against one.", "The values with spin–orbit coupling rest on a further run, with no atom moved. All the others leave it out. In our tests on six compounds, our DFT code and VASP differed by 0.01 eV per atom on average in the coupling's effect on the formation energy.", "The hull is built from a list of measured and predicted phases of these elements, in the same method. Most of those were relaxed by a learned potential and then loosely by DFT, which in a few left the potential's cell as it was.", "In our tests the cohesive energies of 22 transition metals missed by 0.4 eV per atom on average, and a compound carries its elements' errors in proportion.", "The states at the Fermi level are averaged over about 0.1 eV.", "A label such as Y1 counts that element's sites, in the structure's order.", "The formation energy is relative to hcp Y (ferromagnetic in r²SCAN, unlike the real metal; the moments lower that metal by about 40 meV per Y atom), fcc Au and fcc Al."], "structure": {"cell": {"a": 4.325, "b": 25.103, "c": 6.971}, "sites": [["Y", "4a", 0, 0.0186, 0], ["Y", "4a", 0, 0.3253, 0.0137], ["Au", "4a", 0, 0.1086, 0.7391], ["Au", "4a", 0, 0.2744, 0.5333], ["Au", "4a", 0, 0.4492, 0.7812], ["Al", "4a", 0, 0.102, 0.3538], ["Al", "4a", 0, 0.207, 0.8291], ["Al", "4a", 0, 0.2094, 0.2318], ["Al", "4a", 0, 0.3782, 0.4921], ["Al", "4a", 0, 0.4464, 0.1681]], "relaxed_in": "r²SCAN", "before_relaxation": {"source": "a calculated one from the Alexandria database", "space_group": "Cmc2_1", "cell": {"a": 4.372, "b": 25.219, "c": 6.985}, "sites": [["Y", "4a", 0, 0.0181, 0], ["Y", "4a", 0, 0.3259, 0.0126], ["Au", "4a", 0, 0.1086, 0.7375], ["Au", "4a", 0, 0.2745, 0.528], ["Au", "4a", 0, 0.4492, 0.7845], ["Al", "4a", 0, 0.1026, 0.3465], ["Al", "4a", 0, 0.2074, 0.8247], ["Al", "4a", 0, 0.2084, 0.227], ["Al", "4a", 0, 0.3789, 0.4941], ["Al", "4a", 0, 0.4472, 0.1727]]}}, "values": {"formation_energy_eV_per_atom": -0.722, "energy_above_hull_meV_per_atom": 18, "cohesive_energy_eV_per_atom": 4.37, "band_gap_eV": 0.0, "states_at_fermi_level_per_eV_per_atom": 0.29, "unenhanced_sommerfeld_coefficient_mJ_per_K2_per_mol_of_atoms": 0.67, "density_g_per_cm3": 7.93, "volume_Å3_per_atom": 18.92, "magnetic_order": "none", "formation_energy_with_spin_orbit_eV_per_atom": -0.757, "band_gap_with_spin_orbit_eV": 0.0, "states_at_fermi_level_with_spin_orbit_per_eV_per_atom": 0.29, "dimensions_of_bonding": 3, "is_polar": true, "nearest_neighbours_Å": {"Au–Al": 2.55, "Y–Au": 2.9, "Y–Al": 3.04}, "neighbours": {"Y1": "5 Au (1 at 2.90, 2 at 3.03 and 2 at 3.17 Å), 8 Al at 3.05 to 3.37 Å and 2 Y at 3.61 Å [1 more Au at 3.60 Å]", "Y2": "10 Al at 3.04 to 3.59 Å and 6 Au at 3.15 to 3.58 Å", "Au1": "6 Al at 2.55 to 2.81 Å and 3 Y (1 at 2.90 and 2 at 3.15 Å)", "Au2": "7 Al at 2.60 to 2.67 Å and 2 Y at 3.31 Å", "Au3": "5 Al at 2.57 to 2.74 Å and 5 Y (2 at 3.03, 2 at 3.17 and 1 at 3.51 Å)", "Al1": "3 Au (2 at 2.57 and 1 at 2.69 Å), 1 Al at 2.83 Å and 4 Y (2 at 3.04, 1 at 3.19 and 1 at 3.23 Å)", "Al2": "4 Au (1 at 2.55, 2 at 2.63 and 1 at 2.67 Å), 5 Al (1 at 2.81, 2 at 3.09 and 2 at 3.25 Å) and 3 Y (2 at 3.19 and 1 at 3.24 Å)", "Al3": "3 Au (2 at 2.60 and 1 at 2.66 Å), 4 Al (1 at 2.81, 1 at 2.83 and 2 at 3.09 Å) and 3 Y (2 at 3.05 and 1 at 3.28 Å)", "Al4": "4 Au (1 at 2.62, 1 at 2.69 and 2 at 2.81 Å), 7 Al (1 at 2.83 and 6 at 3.25 to 3.51 Å) and 3 Y (2 at 3.37 and 1 at 3.59 Å)", "Al5": "4 Au (2 at 2.61, 1 at 2.70 and 1 at 2.74 Å), 1 Al at 2.83 Å and 5 Y (2 at 3.05, 1 at 3.22 and 2 at 3.29 Å)"}, "lowest_mixture_of_other_formulas": [{"formula": "Y3Au4Al7", "space_group": "C2/m", "share_of_atoms": 0.764, "formation_energy_eV_per_atom": -0.75, "structure_is_from": "Alexandria"}, {"formula": "Y4Au9Al13", "space_group": "P-6m2", "share_of_atoms": 0.236, "formation_energy_eV_per_atom": -0.708, "structure_is_by_analogy": true}], "energy_above_that_mixture_meV_per_atom": 18}, "notes_on_the_results": {"notes": ["Another structure of this formula, one from OQMD in space group Ibam, lies 11 meV per atom below the crystal. That structure has a formation energy of −0.733 eV per atom and 19.3 Å³ per atom, and is listed with 20 atoms in its primitive cell. On its own mesh of k-points, that structure's gap is zero in r²SCAN.", "No lower state came from starting with parallel or opposed spins."]}, "run_times": {"relaxation_and_ground_state": ["The learned potential PET-MAD, first guess at the structure, which DFT may not use (20 atoms): 9 s on 4 vCPUs (Intel Xeon).", "Our DFT code, r²SCAN single point, 2 runs (20 atoms): 33 s (120 k-points, light settings) and 38 s (36 k-points, spin-polarised) on 4 vCPUs (Intel Xeon).", "Our DFT code, r²SCAN single point, 11 runs: from 13 s (20 atoms, 135 k-points, light settings) to 3.5 min (40 atoms, 96 k-points, spin-polarised, light settings) on 16 vCPUs (Intel Xeon), summing to 9.2 min.", "Our DFT code, r²SCAN relaxation (20 atoms, 120 k-points, 6 steps): 46 s on 16 vCPUs (Intel Xeon).", "Our DFT code, r²SCAN single point with band energies (20 atoms, 120 k-points, bands at 123 k-points): 55 s on 16 vCPUs (Intel Xeon).", "Our DFT code, r²SCAN single point with density of states (20 atoms, 100 k-points, 800-point k-mesh for the density of states): 32 s on 16 vCPUs (Intel Xeon).", "Our DFT code, r²SCAN+SOC single point with density of states (20 atoms, 100 k-points, 800-point k-mesh for the density of states): 94 s on 16 vCPUs (AMD EPYC).", "Together these used 3.6 vCPU-hours."]}}